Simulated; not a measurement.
{"formula": "ZrTi2Pd4P4", "space_group": "Pm", "property": "band gap", "method": {"name": "HSE06, without phonons or spin–orbit coupling", "program": "dft", "known_error": "In our tests HSE06 closed several narrow gaps, of up to 0.3 eV, and an optical one of 0.75 eV. A zero can also be false where the real crystal has a lower symmetry."}, "values": {"band_gap_eV": 0.0}, "structure": {"cell": {"a": 6.299, "b": 3.743, "c": 7.376, "beta": 90.88}, "sites": [["Zr", "1a", 0, 0, 0], ["Ti", "1b", 0.0747, 0.5, 0.3684], ["Ti", "1b", 0.5709, 0.5, 0.5079], ["Pd", "1a", 0.3908, 0, 0.2465], ["Pd", "1a", 0.8948, 0, 0.6219], ["Pd", "1b", 0.191, 0.5, 0.7435], ["Pd", "1b", 0.6782, 0.5, 0.116], ["P", "1a", 0.3007, 0, 0.5581], ["P", "1a", 0.7889, 0, 0.3145], ["P", "1b", 0.2823, 0.5, 0.0666], ["P", "1b", 0.7627, 0.5, 0.7993]], "relaxed_in": "r²SCAN", "starting_structure": "a calculated one from the Open Quantum Materials Database"}, "ground_state": {"method": "r²SCAN", "program": "dft", "energy_above_hull_meV_per_atom": 31, "band_gap_eV": 0.0, "magnetic_order": "none"}, "notes_on_the_results": {"notes": ["The valence and conduction bands overlap, by at least 0.35 eV."]}, "run_times": {"this_property": ["HSE06 single point with band energies (11 atoms, 105 k-points, bands at 16 k-points): 39 s on 16 vCPUs (Intel Xeon)."]}}